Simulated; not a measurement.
{"formula": "Sr2LaAgSe4", "space_group": "P2/m", "property": "infrared spectrum", "method": {"name": "r²SCAN+rVV10, from the harmonic vibrations at Γ and the Born charges, with the response to a field in r²SCAN", "program": "dft", "known_error": "In our tests of r²SCAN on 200 measured infrared and Raman lines of 41 crystals, half of the frequencies were within 1.6% and nine in ten within 7%, soft ones worst, but no intensity was compared with a measurement."}, "notes": ["By symmetry, the optical modes are 4Ag + 2Bg, seen in Raman spectra alone; and 5Au + 10Bu, seen in infrared spectra alone.", "Only a few kinds of bond are examined in naming a mode's motion, so it may also stretch others.", "The lines are at their harmonic, transverse frequencies, and a negative one is imaginary. Stability away from Γ wasn't calculated. Intensities are areas, averaged over directions and for a mole of the formula as it's written. A relative one has the largest as 100, and is null where symmetry forbids the line. Brackets give the direction of the field that is absorbed. Only the main shares of the kinetic energy are given.", "The remaining notes are on the crystal's structure and ground state.", "r²SCAN+rVV10 puts Cu's and Ag's filled d levels too high, so such a compound's gap is typically 0.6 to 1.1 eV too narrow, and can close."], "caution": "Some of these results are doubtful; see the notes after them.", "structure": {"cell": {"a": 7.376, "b": 4.361, "c": 7.502, "beta": 109.86}, "sites": [["Ag", "1a", 0, 0, 0], ["Sr", "1f", 0, 0.5, 0.5], ["Sr", "1g", 0.5, 0, 0.5], ["La", "1e", 0.5, 0.5, 0], ["Se", "2m", 0.2544, 0, 0.7573], ["Se", "2n", 0.2452, 0.5, 0.2365]], "relaxed_in": "r²SCAN+rVV10", "starting_structure": "a calculated one from the Alexandria database"}, "values": {"infrared_active_lines": 15, "strongest_line_cm-1": 138, "its_intensity_km_per_mol": 346, "total_intensity_km_per_mol": 1835, "highest_polar_longitudinal_frequency_cm-1": 211, "lines": [{"frequency_cm-1": -14, "symmetry": "Au (∥ b)", "relative_intensity": 6, "raman_active": false, "kinetic_energy": "Ag 84%", "motion": "stretches Ag–Se"}, {"frequency_cm-1": 16, "symmetry": "Bu (⊥ b)", "relative_intensity": 10, "raman_active": false, "kinetic_energy": "Ag 83%", "motion": "stretches Ag–Se"}, {"frequency_cm-1": 24, "symmetry": "Bu (⊥ b)", "relative_intensity": 2, "raman_active": false, "kinetic_energy": "Ag 84%", "motion": "stretches Ag–Se"}, {"frequency_cm-1": 53, "symmetry": "Bu (⊥ b)", "relative_intensity": 6, "raman_active": false, "kinetic_energy": "Se 41%, Sr 38%, La 21%"}, {"frequency_cm-1": 67, "symmetry": "Au (∥ b)", "relative_intensity": 11, "raman_active": false, "kinetic_energy": "Se 52%, Sr 29%, La 18%"}, {"frequency_cm-1": 90, "symmetry": "Bg", "relative_intensity": null, "raman_active": true, "kinetic_energy": "Se 100%", "motion": "stretches Ag–Se"}, {"frequency_cm-1": 91, "symmetry": "Bu (⊥ b)", "relative_intensity": 25, "raman_active": false, "kinetic_energy": "Se 47%, Sr 32%, La 20%"}, {"frequency_cm-1": 95, "symmetry": "Ag", "relative_intensity": null, "raman_active": true, "kinetic_energy": "Se 100%", "motion": "stretches Ag–Se"}, {"frequency_cm-1": 98, "symmetry": "Au (∥ b)", "relative_intensity": 5, "raman_active": false, "kinetic_energy": "Sr 52%, La 45%", "motion": "stretches La–Se"}, {"frequency_cm-1": 109, "symmetry": "Bu (⊥ b)", "relative_intensity": 32, "raman_active": false, "kinetic_energy": "Sr 48%, Se 35%, La 17%"}, {"frequency_cm-1": 128, "symmetry": "Au (∥ b)", "relative_intensity": 76, "raman_active": false, "kinetic_energy": "Sr 64%, Se 35%"}, {"frequency_cm-1": 134, "symmetry": "Ag", "relative_intensity": null, "raman_active": true, "kinetic_energy": "Se 100%", "motion": "stretches La–Se"}, {"frequency_cm-1": 137, "symmetry": "Bg", "relative_intensity": null, "raman_active": true, "kinetic_energy": "Se 100%", "motion": "stretches La–Se"}, {"frequency_cm-1": 138, "symmetry": "Bu (⊥ b)", "relative_intensity": 100, "raman_active": false, "kinetic_energy": "Sr 51%, Se 31%, La 17%"}, {"frequency_cm-1": 138, "symmetry": "Ag", "relative_intensity": null, "raman_active": true, "kinetic_energy": "Se 100%", "motion": "stretches Ag–Se"}, {"frequency_cm-1": 148, "symmetry": "Bu (⊥ b)", "relative_intensity": 92, "raman_active": false, "kinetic_energy": "Sr 54%, Se 43%"}, {"frequency_cm-1": 152, "symmetry": "Au (∥ b)", "relative_intensity": 82, "raman_active": false, "kinetic_energy": "Se 60%, Sr 27%", "motion": "stretches La–Se"}, {"frequency_cm-1": 154, "symmetry": "Bu (⊥ b)", "relative_intensity": 40, "raman_active": false, "kinetic_energy": "Se 57%, Sr 23%, La 19%", "motion": "stretches La–Se"}, {"frequency_cm-1": 159, "symmetry": "Bu (⊥ b)", "relative_intensity": 40, "raman_active": false, "kinetic_energy": "Sr 38%, Se 36%, La 25%", "motion": "stretches La–Se"}, {"frequency_cm-1": 172, "symmetry": "Ag", "relative_intensity": null, "raman_active": true, "kinetic_energy": "Se 100%", "motion": "stretches La–Se"}, {"frequency_cm-1": 179, "symmetry": "Bu (⊥ b)", "relative_intensity": 3, "raman_active": false, "kinetic_energy": "Sr 61%, La 27%"}]}, "ground_state": {"method": "r²SCAN+rVV10", "program": "dft", "energy_above_hull_meV_per_atom": 89, "magnetic_order": "none"}, "notes_on_the_results": {"notes": ["The second strongest line, at 148 cm⁻¹, is 92% as strong as the strongest, so a small error could make them change places.", "The Born charges, as means over directions and each element's atoms, are 1.47 for Ag, 2.47 for Sr, 3.96 for La and −2.59 for Se. A line's dipole needn't follow from the mean Born charges, since their principal values run from 1.84 to 2.89 for Sr and from −3.28 to −2.00 for Se.", "The lowest vibration at Γ, at 14i cm⁻¹, is too near zero to tell whether the crystal would distort."]}, "run_times": {"this_property": ["r²SCAN+rVV10 finite-difference Γ-point phonons with their ground state (8 atoms, 72 k-points): 2.1 min on 16 vCPUs (Intel Xeon).", "r²SCAN DFPT permittivity and Born charges with their ground state (8 atoms, 72 k-points, further k-points of its own for the field's response): 22 s on 16 vCPUs (AMD EPYC).", "Together these used 39 vCPU-minutes."]}}